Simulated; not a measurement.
{"series": "Reductive elimination of H–hmds from MH2(hmds), in the gas", "what_changes": "the central atom, M", "about": "These values are gathered from the members' own records, and the series may have further members that aren't given here. A pair of members is compared in the methods that have both. The methods disagree on it if two put it in opposite orders, each by more than any stated margin, and it's otherwise too close to tell if one is within that margin. Signs are counted likewise. A percentage is null where the mean size is within the margin. Agreement between methods doesn't show that they're right.", "quantities": [{"quantity": "the reaction's enthalpy at 298 K, in kJ/mol", "methods_and_checks": ["Single points, in Gaussian bases, on PBE0-D3(BJ) structures, with shared vibrational and spin–orbit terms. CCSD(T) is in a triple-zeta basis, with MP2's correction to quadruple zeta. A member may never have been made. The check that follows covers only the members that are marked as within it. On 16 measured enthalpies of reductive elimination (of H2, CH4, SiH4 or a halogen, mostly from groups 13 and 14), ωB97M-V is off by a mean of 11 kJ/mol (3.7%), and passes the marks that were set beforehand."], "members": [{"member": "AlH2(hmds)", "ωB97M-V": 209.4, "PBE0-D3(BJ)": 215.1, "r²SCAN-D4": 233.5, "ωB97M(2)": 210.6, "CCSD(T)": 211.6}, {"member": "GaH2(hmds)", "ωB97M-V": 107.2, "PBE0-D3(BJ)": 114.3, "r²SCAN-D4": 127.9, "ωB97M(2)": 118.7, "CCSD(T)": 114.5}, {"member": "InH2(hmds)", "ωB97M-V": 35.1, "PBE0-D3(BJ)": 31.4, "r²SCAN-D4": 40.2, "ωB97M(2)": 36.1, "CCSD(T)": 28.1}, {"member": "PH2(hmds)", "ωB97M-V": 207.9, "PBE0-D3(BJ)": 197.9, "r²SCAN-D4": 188.4, "ωB97M(2)": 201.6, "CCSD(T)": 192.0}, {"member": "AsH2(hmds)", "ωB97M-V": 116.6, "PBE0-D3(BJ)": 121.2, "r²SCAN-D4": 115.1, "ωB97M(2)": 125.9, "CCSD(T)": 117.6}, {"member": "BiH2(hmds)", "note": "BiH has a degenerate ground state, whose spin–orbit lowering (about 30 kJ/mol to first order) is treated only roughly, and may be missed in part or wholly. Every method shares that error.", "ωB97M-V": -14.7, "PBE0-D3(BJ)": -10.1, "r²SCAN-D4": -17.2, "ωB97M(2)": -8.3, "CCSD(T)": -9.2}], "agreement": {"margin": 4.0, "all methods": {"on_each_member's_sign": {"agree": 6, "disagree": 0}, "on_each_pair's_order": {"agree": 13, "disagree": 1, "too_close_to_tell": 1}}, "PBE0-D3(BJ) against ωB97M-V": {"on_each_member's_sign": {"agree": 6, "disagree": 0}, "on_each_pair's_order": {"agree": 14, "disagree": 0, "too_close_to_tell": 1}, "mean_difference": 1.38, "mean_absolute_difference_as_percent_of_the_mean_size": 5.2, "mean_absolute_difference_in_changes_between_members_as_percent_of_their_mean_size": 6.9}, "r²SCAN-D4 against ωB97M-V": {"on_each_member's_sign": {"agree": 6, "disagree": 0}, "on_each_pair's_order": {"agree": 13, "disagree": 1, "too_close_to_tell": 1}, "mean_difference": 4.4, "mean_absolute_difference_as_percent_of_the_mean_size": 10.6, "mean_absolute_difference_in_changes_between_members_as_percent_of_their_mean_size": 17.8}, "ωB97M(2) against ωB97M-V": {"on_each_member's_sign": {"agree": 6, "disagree": 0}, "on_each_pair's_order": {"agree": 14, "disagree": 0, "too_close_to_tell": 1}, "mean_difference": 3.85, "mean_absolute_difference_as_percent_of_the_mean_size": 5.2, "mean_absolute_difference_in_changes_between_members_as_percent_of_their_mean_size": 7.2}, "CCSD(T) against ωB97M-V": {"on_each_member's_sign": {"agree": 6, "disagree": 0}, "on_each_pair's_order": {"agree": 13, "disagree": 0, "too_close_to_tell": 2}, "mean_difference": -1.15, "mean_absolute_difference_as_percent_of_the_mean_size": 5.6, "mean_absolute_difference_in_changes_between_members_as_percent_of_their_mean_size": 9.4}}}, {"quantity": "the saddle point's enthalpy over the separate reactants at 298 K, in kJ/mol", "methods_and_checks": ["Single points, in Gaussian bases, on PBE0-D3(BJ) structures, with shared vibrational and spin–orbit terms. CCSD(T) is in a triple-zeta basis, with MP2's correction to quadruple zeta. A member may never have been made. The check that follows covers only the members that are marked as within it. A check on 9 measured activation energies (of β-hydride elimination from alkyls of B, Al and Ga, and of the decay of SiH4, Si2H6 and GeH4) missed its marks, as only 5 gave a saddle in PBE0. With ωB97M-V added for such saddles, 9 of the same cases give one, and ωB97M-V is off by a mean of 10 kJ/mol (6.3%), and most on Si2H6, whose saddle lies under its products. Its changes between like molecules are 83% off, and too few are clear for a verdict."], "members": [{"member": "AlH2(hmds)", "ωB97M-V": 297.5, "PBE0-D3(BJ)": 277.9, "r²SCAN-D4": 274.8, "ωB97M(2)": 298.9, "CCSD(T)": 292.4}, {"member": "GaH2(hmds)", "ωB97M-V": 244.0, "PBE0-D3(BJ)": 228.7, "r²SCAN-D4": 219.2, "ωB97M(2)": 246.5, "CCSD(T)": 239.1}, {"member": "InH2(hmds)", "ωB97M-V": 198.1, "PBE0-D3(BJ)": 178.0, "r²SCAN-D4": 165.5, "ωB97M(2)": 193.8, "CCSD(T)": 183.7}, {"member": "PH2(hmds)", "note": "The saddle is a singlet, and leads to products of that spin or to their complex. Reaching the triplet product needs a change of spin, and a saddle in that spin may lie lower.", "ωB97M-V": 228.2, "PBE0-D3(BJ)": 218.9, "r²SCAN-D4": 212.8, "ωB97M(2)": 227.2, "CCSD(T)": 225.0}, {"member": "AsH2(hmds)", "note": "The saddle is a singlet, and leads to products of that spin or to their complex. Reaching the triplet product needs a change of spin, and a saddle in that spin may lie lower.", "ωB97M-V": 186.1, "PBE0-D3(BJ)": 177.0, "r²SCAN-D4": 170.4, "ωB97M(2)": 184.3, "CCSD(T)": 179.6}, {"member": "BiH2(hmds)", "note": "The saddle is a singlet, and leads to products of that spin or to their complex. Reaching the triplet product needs a change of spin, and a saddle in that spin may lie lower. BiH has a degenerate ground state, whose spin–orbit lowering (about 30 kJ/mol to first order) is treated only roughly, and may be missed in part or wholly. Every method shares that error.", "ωB97M-V": 145.0, "PBE0-D3(BJ)": 133.7, "r²SCAN-D4": 128.9, "ωB97M(2)": 139.2, "CCSD(T)": 134.5}], "agreement": {"margin": 4.0, "all methods": {"on_each_member's_sign": {"agree": 6, "disagree": 0}, "on_each_pair's_order": {"agree": 14, "disagree": 1}}, "PBE0-D3(BJ) against ωB97M-V": {"on_each_member's_sign": {"agree": 6, "disagree": 0}, "on_each_pair's_order": {"agree": 14, "disagree": 0, "too_close_to_tell": 1}, "mean_difference": -14.1, "mean_absolute_difference_as_percent_of_the_mean_size": 6.5, "mean_absolute_difference_in_changes_between_members_as_percent_of_their_mean_size": 9.3}, "r²SCAN-D4 against ωB97M-V": {"on_each_member's_sign": {"agree": 6, "disagree": 0}, "on_each_pair's_order": {"agree": 14, "disagree": 1}, "mean_difference": -21.2, "mean_absolute_difference_as_percent_of_the_mean_size": 9.8, "mean_absolute_difference_in_changes_between_members_as_percent_of_their_mean_size": 12.4}, "ωB97M(2) against ωB97M-V": {"on_each_member's_sign": {"agree": 6, "disagree": 0}, "on_each_pair's_order": {"agree": 15, "disagree": 0}, "mean_difference": -1.5, "mean_absolute_difference_as_percent_of_the_mean_size": 1.3, "mean_absolute_difference_in_changes_between_members_as_percent_of_their_mean_size": 6.1}, "CCSD(T) against ωB97M-V": {"on_each_member's_sign": {"agree": 6, "disagree": 0}, "on_each_pair's_order": {"agree": 15, "disagree": 0}, "mean_difference": -7.43, "mean_absolute_difference_as_percent_of_the_mean_size": 3.4, "mean_absolute_difference_in_changes_between_members_as_percent_of_their_mean_size": 7.7}}}]}